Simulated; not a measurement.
{"formula": "CrPdAu2", "space_group": "P4/mmm", "property": "relaxed structure and formation energy", "method": {"name": "r²SCAN", "program": "our DFT code", "known_error": "On magnetic metals in our tests, it missed measured formation enthalpies by 0.08 eV per atom and volumes by 2% on average. Its competing phases and elements may have used any of our builds. Put on one zero, their energies agreed within 0.13 meV per atom in nine of ten, but about one magnetic run in fifty ended in another state."}, "notes": ["A learned potential took the relaxation's first steps, and DFT finished it. No distortion of lower symmetry was looked for, except any that an order of spins or orbitals brings, so the crystal may be unstable against one.", "The values with spin–orbit coupling rest on a further run, with no atom moved and the spins started along c. All the others leave it out. In our tests on six compounds, our DFT code and VASP differed by 0.01 eV per atom on average in the coupling's effect on the formation energy.", "The hull is built from a list of measured and predicted phases of these elements, in the same method. Most of those were relaxed by a learned potential and then loosely by DFT, which in a few left the potential's cell as it was.", "In our tests the cohesive energies of 22 transition metals missed by 0.4 eV per atom on average, and a compound carries its elements' errors in proportion.", "The states at the Fermi level are averaged over about 0.1 eV.", "The formation energy is relative to antiferromagnetic bcc Cr, fcc Pd (ferromagnetic in r²SCAN, unlike the real metal; the moments lower that metal by about 10 meV per Pd atom) and fcc Au.", "Our list of phases has no other structure of this formula, so none was compared.", "r²SCAN puts the magnetic metals Cr, Fe and Co too low in energy beside many of their compounds, so one that has been made can seem unstable, most of all where that element is among its competing phases. In our tests, the formation energies of CoSb, Co₂P, Zr₂Co, HfCo₂, FeGe, FeSi and Cr₃Si lay about 0.1 to 0.2 eV per atom above measured ones, but those of Pt's alloys with Cr or Fe (CrPt₃, FePt, FePt₃ and Fe₃Pt) lay about as far below.", "r²SCAN can give a metal moments that are too large, or that the real one lacks, and can choose the wrong order."], "structure": {"cell": {"a": 4.082, "c": 3.914}, "sites": [["Cr", "1a", 0, 0, 0], ["Pd", "1c", 0.5, 0.5, 0], ["Au", "2e", 0, 0.5, 0.5]], "relaxed_in": "r²SCAN", "before_relaxation": {"source": "a calculated one from the Alexandria database", "space_group": "P4/mmm", "cell": {"a": 4.045, "c": 4.045}, "sites": [["Cr", "1a", 0, 0, 0], ["Pd", "1c", 0.5, 0.5, 0], ["Au", "2e", 0, 0.5, 0.5]]}}, "values": {"formation_energy_eV_per_atom": -0.153, "energy_above_hull_meV_per_atom": 0, "cohesive_energy_eV_per_atom": 3.76, "band_gap_eV": 0.0, "states_at_fermi_level_per_eV_per_atom": 0.39, "unenhanced_sommerfeld_coefficient_mJ_per_K2_per_mol_of_atoms": 0.93, "density_g_per_cm3": 14.06, "volume_Å3_per_atom": 16.3, "magnetic_order": "antiferromagnetic", "kind_of_order_is_decided_in_this_method": true, "net_moment_μB_per_formula_unit": 0.0, "formation_energy_with_spin_orbit_eV_per_atom": -0.163, "band_gap_with_spin_orbit_eV": 0.0, "states_at_fermi_level_with_spin_orbit_per_eV_per_atom": 0.42, "dimensions_of_bonding": 3, "is_polar": false, "nearest_neighbours_Å": {"Cr–Au": 2.83, "Pd–Au": 2.83}, "neighbours": {"Cr": "8 Au at 2.83 Å and 4 Pd at 2.89 Å [cuboctahedron]", "Pd": "8 Au at 2.83 Å and 4 Cr at 2.89 Å [cuboctahedron]", "Au": "4 Cr at 2.83 Å, 4 Pd at 2.83 Å and 4 Au at 2.89 Å [cuboctahedron]"}, "shortest_distances_of_other_pairs_Å": {"Cr–Cr": 3.91, "Pd–Pd": 3.91}, "lowest_mixture_of_other_formulas": [{"formula": "Pd3Au8", "space_group": "C2/m", "share_of_atoms": 0.344, "formation_energy_eV_per_atom": -0.099, "structure_is_from": "Alexandria"}, {"formula": "CrAu", "space_group": "P4/mmm", "share_of_atoms": 0.344, "formation_energy_eV_per_atom": -0.147, "structure_is_by_analogy": true}, {"formula": "CrPd2Au", "space_group": "P4/mmm", "share_of_atoms": 0.312, "formation_energy_eV_per_atom": -0.19, "structure_is_from": "Alexandria"}], "energy_above_that_mixture_meV_per_atom": -9}, "run_times": {"relaxation_and_ground_state": ["The learned potential PET-OMat, first guess at the structure, which DFT may not use (4 atoms): 8 s on 4 vCPUs (Intel Xeon).", "Our DFT code, r²SCAN single point, 7 runs (spin-polarised): from 6 s (4 atoms, 128 k-points) to 15 s (8 atoms, 216 k-points, light settings) on 4 vCPUs (AMD EPYC), summing to 74 s.", "Our DFT code, r²SCAN single point (8 atoms, 12×12×12 k-mesh, spin-polarised): 20 s on 16 vCPUs (AMD EPYC).", "Our DFT code, r²SCAN relaxation (4 atoms, 588 k-points, spin-polarised, 5 steps): 13 s on 4 vCPUs (AMD EPYC).", "Our DFT code, r²SCAN relaxation, 4 runs (spin-polarised): from 15 s (8 atoms, 7×7×7 k-mesh, 6 steps) to 37 s (8 atoms, 12×12×12 k-mesh, 6 steps) on 16 vCPUs (AMD EPYC), summing to 93 s.", "Our DFT code, r²SCAN relaxation, 2 runs (8 atoms, spin-polarised): 3.1 min (7×7×7 k-mesh, 7 steps) and 4.1 min (9×9×9 k-mesh, 6 steps) on 16 vCPUs (AMD EPYC).", "Our DFT code, r²SCAN single point, 2 runs (8 atoms, 9×9×9 k-mesh, spin-polarised): 52 to 56 s each on 16 vCPUs (AMD EPYC).", "Our DFT code, r²SCAN single point with band energies (8 atoms, 12×12×12 k-mesh, bands at 150 k-points, spin-polarised): 21 s on 16 vCPUs (AMD EPYC).", "Our DFT code, r²SCAN single point with density of states (8 atoms, 5×5×5 k-mesh, 10×10×10 k-mesh for the density of states, spin-polarised): 27 s on 4 vCPUs (AMD EPYC).", "Our DFT code, r²SCAN+SOC single point with density of states (8 atoms, 5×5×5 k-mesh, 10×10×10 k-mesh for the density of states): 26 s on 16 vCPUs (AMD EPYC).", "Together these used 3.3 vCPU-hours."]}}